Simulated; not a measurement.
{"formula": "CaYCuSeS2", "space_group": "Cmcm", "property": "effective masses", "method": {"name": "r²SCAN without spin–orbit coupling or phonons, as the bare bands' conductivity masses, averaged over each edge's carriers at 300 K", "program": "The DFT code and BoltzTraP2 26.3.1", "known_error": "In our tests against HSE06 with spin–orbit coupling, r²SCAN's mean masses were 8% off for the electrons of 12 semiconductors and 13% off for the holes of nine, which were mostly too light."}, "notes": ["A carrier's mass is the harmonic mean over directions.", "The distance to the next band is the least at one k-point, among the states within 0.1 eV of the edge.", "Coordinates of k are in the reciprocal axes of the conventional cell.", "The remaining notes are on the crystal's structure and ground state.", "r²SCAN puts Cu's and Ag's filled d levels too high, so such a compound's gap is typically 0.6 to 1.1 eV too narrow, and can close."], "structure": {"cell": {"a": 3.881, "b": 12.866, "c": 10.539}, "sites": [["Ca", "4c", 0, 0.2316, 0.25], ["Y", "4a", 0, 0, 0], ["Cu", "4c", 0, 0.5242, 0.25], ["Se", "4c", 0, 0.9058, 0.25], ["S", "8f", 0, 0.3651, 0.5788]], "relaxed_in": "r²SCAN", "starting_structure": "a calculated one from the Open Quantum Materials Database"}, "values": {"electron_mass_mₑ": 0.78, "electron_masses_by_direction_mₑ": {"along a": 0.39, "along c": 1.2, "along b": 2.0}, "electron_density_of_states_mass_mₑ": 1.1, "effective_density_of_conduction_states_at_300_K_per_cm3": 2.9e+19, "conduction_bottom_at": "zone-boundary point k = (0, 1, 0)", "distance_to_the_next_conduction_band_eV": 0.26, "hole_mass_mₑ": 1.1, "hole_masses_by_direction_mₑ": {"along a": 0.62, "along c": 1.0, "along b": 11}, "hole_density_of_states_mass_mₑ": 2.3, "effective_density_of_valence_states_at_300_K_per_cm3": 8.7e+19, "valence_top_at": "Γ", "distance_to_the_next_valence_band_eV": 0.0}, "ground_state": {"method": "r²SCAN", "program": "dft", "energy_above_hull_meV_per_atom": 11, "magnetic_order": "none"}, "run_times": {"this_property": ["r²SCAN single point with band energies, 2 runs (12 atoms, 48 k-points): 12 s (bands at 1 k-point) and 23 s (bands at 50 k-points) on 4 vCPUs (AMD EPYC).", "r²SCAN single point with band energies, 5 runs (12 atoms, 48 k-points): from 14 s (bands at 131 k-points) to 18 s (bands at 320 k-points) on 16 vCPUs (AMD EPYC), summing to 76 s.", "BoltzTraP2, band interpolation and Boltzmann transport (12 atoms, 6 bands, 539 irreducible k-points): 14 s on 4 vCPUs (Intel Xeon).", "Together these used 24 vCPU-minutes."]}}